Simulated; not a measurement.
{"formula": "K2PuW3O12", "space_group": "R-3m", "property": "effective masses", "method": {"name": "r²SCAN without spin–orbit coupling or phonons, as the bare bands' conductivity masses, averaged over each edge's carriers at 300 K", "program": "The DFT code and BoltzTraP2 26.3.1"}, "notes": ["A carrier's mass is the harmonic mean over directions.", "The distance to the next band is the least at one k-point, among the states within 0.1 eV of the edge.", "The masses are averaged over magnetic domains.", "The moments are held in their order, which a real crystal may have lost at 300 K. Another order, even of nearly the same energy, can halve or double a heavy mass.", "In reality an actinide's 5f bands are much changed by spin–orbit coupling and by correlation, which are left out, so the figures for any edge that is made of them are only a rough guide.", "The remaining notes are on the crystal's structure and ground state.", "A partly filled 5f shell has several states in r²SCAN, and a calculation can end in one that is up to 0.1 eV per atom above the lowest, with another gap and another ranking of the magnetic orders.", "r²SCAN puts the filled 5f levels of plutonium too high and the empty ones too low, so the real gap may be much wider than r²SCAN's, as it was by 1.5 to 2 eV in our tests of three dioxides.", "With spin–orbit coupling a gap in r²SCAN is usually too narrow, so it needn't be nearer the real one than the gap without.", "r²SCAN can choose the wrong magnetic order, or give one to a crystal that really has none."], "caution": "Some of these results are doubtful; see the notes after them.", "structure": {"cell": {"a": 7.376, "c": 18.588}, "sites": [["K", "6c", 0, 0, 0.3431], ["Pu", "3a", 0, 0, 0], ["W", "9d", 0.5, 0, 0.5], ["O", "18h", 0.1205, 0.8795, 0.1787], ["O", "18h", 0.1437, 0.8563, 0.9337]], "relaxed_in": "r²SCAN", "starting_structure": "a calculated one from the Alexandria database"}, "values": {"electron_mass_mₑ": 1.8, "electron_masses_by_direction_mₑ": {"in the ab plane": 2.6, "along c": 1.1}, "electron_density_of_states_mass_mₑ": 2.5, "effective_density_of_conduction_states_at_300_K_per_cm3": 9.8e+19, "distance_to_the_next_conduction_band_of_its_spin_eV": 0.0, "hole_mass_mₑ": 3.5, "hole_masses_by_direction_mₑ": {"in the ab plane": 7.4, "along c": 1.7}, "hole_density_of_states_mass_mₑ": 3.8, "effective_density_of_valence_states_at_300_K_per_cm3": 1.9e+20, "distance_to_the_next_valence_band_of_its_spin_eV": 0.23}, "ground_state": {"method": "r²SCAN", "program": "dft", "energy_above_hull_meV_per_atom": 83, "magnetic_order": "antiferromagnetic"}, "notes_on_the_results": {"notes": ["The gap of these bands, 0.96 eV, is well under HSE06's, 2.70, so their edges may be other states than the real ones, or have other shapes.", "The magnetic cell is twice as large as the crystal's primitive cell. That folds the bands, so the next band can be the same one, brought from another wavevector.", "The remaining notes are on the crystal's structure and ground state.", "The ground state's moments on plutonium are the spins alone, without the orbital moments that spin–orbit coupling brings. The real moments on plutonium, and their order, may be quite different, or they may vanish.", "In its magnetic order, a distortion strains the crystal by up to 1.0% and shifts atoms by up to 0.09 Å, which is averaged out in the structure that is given.", "The ground state's band edges weren't searched for again with spin–orbit coupling, so its gap with that may be too wide."], "on_the_method": {"known_error": "We have no test on magnets or on bands as narrow as its holes', whose masses depend strongly on the functional, and whose real carriers often hop as small polarons."}}, "run_times": {"this_property": ["r²SCAN single point with band energies, 5 runs (36 atoms, 64 k-points, spin-polarised): from 42 s (bands at 32 k-points) to 15 min (bands at 225 k-points) on 16 vCPUs, summing to 37 min.", "BoltzTraP2, band interpolation and Boltzmann transport (36 atoms, 10 bands, 472 irreducible k-points): 5 s on 4 vCPUs (Intel Xeon).", "Together these used 9.8 vCPU-hours."]}}